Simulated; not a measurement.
{"formula": "La2Ni4Sb3P", "space_group": "P-4m2", "property": "Bader charges", "method": {"name": "r²SCAN, with Bader's analysis of the density", "program": "our DFT code", "known_error": "In our tests on over 100 crystals, our DFT code's and VASP's mean charges of an element differed by 0.01 e in the median, and by about 0.3 e at most, in perchlorates, where our DFT code's match a calculation with all the electrons."}, "notes": ["Sites are numbered by element in the order of the structure's list, and are given only where an element's atoms differ by 0.05 e or more.", "A Bader charge is not an oxidation state: in a salt it's usually smaller, and in an alloy it also counts how the atoms share the space.", "Our own script averages the atoms' charges, and gives any maximum of the density on a bond between two like atoms of a non-metal or metalloid to those atoms.", "Electrons between the atoms, as in an electride, count as an atom's unless the density has a maximum there.", "The values leave out spin–orbit coupling."], "values": {"mean_charges_e": {"La": 1.55, "Ni": -0.31, "Sb": -0.37, "P": -0.73}, "charges_of_unlike_sites_e": {"Sb1": -0.13, "Sb2": -0.49}, "mean_basin_volumes_Å3": {"La": 21.4, "Ni": 14.6, "Sb": 23.6, "P": 19.4}}, "structure": {"cell": {"a": 4.42, "c": 9.799}, "sites": [["La", "2g", 0, 0.5, 0.2536], ["Ni", "1a", 0, 0, 0], ["Ni", "1b", 0.5, 0.5, 0], ["Ni", "2g", 0, 0.5, 0.6072], ["Sb", "1c", 0.5, 0.5, 0.5], ["Sb", "2g", 0, 0.5, 0.8696], ["P", "1d", 0, 0, 0.5]], "relaxed_in": "r²SCAN", "starting_structure": "a calculated one from the Alexandria database"}, "ground_state": {"method": "r²SCAN", "program": "our DFT code", "energy_above_hull_meV_per_atom": 73, "magnetic_order": "none"}, "run_times": {"this_property": ["Our DFT code, r²SCAN single point with Bader charges (10 atoms, 486 k-points): 70 s on 4 vCPUs (AMD EPYC)."]}}